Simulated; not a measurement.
{"formula": "Tl2Rh2US6", "space_group": "C2/m", "property": "Bader charges", "method": {"name": "r²SCAN, with Bader's analysis of the density", "program": "our DFT code", "known_error": "In our tests on over 100 crystals, our DFT code's and VASP's mean charges of an element differed by 0.01 e in the median, and by about 0.3 e at most, in perchlorates, where our DFT code's match a calculation with all the electrons."}, "notes": ["A Bader charge is not an oxidation state: in a salt it's usually smaller, and in an alloy it also counts how the atoms share the space.", "Our own script averages the atoms' charges, and gives any maximum of the density on a bond between two like atoms of a non-metal or metalloid to those atoms.", "The values leave out spin–orbit coupling.", "The remaining notes are on the crystal's structure and ground state.", "A partly filled 5f shell has several states in r²SCAN, and a calculation can end in one that is up to 0.1 eV per atom above the lowest, with another gap and another ranking of the magnetic orders.", "The ground state's moments on uranium are the spins alone, without the orbital moments that spin–orbit coupling brings. The real moments on uranium, and their order, may be quite different, or they may vanish.", "r²SCAN puts the filled 5f levels of uranium too high and the empty ones too low, so the real gap may be much wider than r²SCAN's.", "r²SCAN can choose the wrong magnetic order, or give one to a crystal that really has none."], "values": {"mean_charges_e": {"Tl": 0.62, "Rh": 0.58, "U": 2.08, "S": -0.75}, "mean_basin_volumes_Å3": {"Tl": 30.2, "Rh": 14.2, "U": 18.7, "S": 23.9}}, "structure": {"cell": {"a": 6.13, "b": 10.824, "c": 7.907, "beta": 103.58}, "sites": [["Tl", "4g", 0, 0.1554, 0], ["Rh", "4h", 0, 0.3343, 0.5], ["U", "2c", 0, 0, 0.5], ["S", "4i", 0.315, 0, 0.3171], ["S", "8j", 0.2361, 0.1836, 0.6825]], "relaxed_in": "r²SCAN", "starting_structure": "a calculated one from the Alexandria database"}, "ground_state": {"method": "r²SCAN", "program": "our DFT code", "energy_above_hull_meV_per_atom": 30, "magnetic_order": "antiferromagnetic"}, "run_times": {"this_property": ["Our DFT code, r²SCAN single point with Bader charges (22 atoms, 192 k-points, spin-polarised): 3.6 min on 16 vCPUs (Intel Xeon)."]}}